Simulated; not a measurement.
{"formula": "Bi2WO6", "space_group": "Aea2", "property": "Seebeck coefficient against doping and temperature", "of": {"carriers": "electrons"}, "method": {"name": "Boltzmann equation at a constant relaxation time, on r²SCAN's bands with spin–orbit coupling", "program": "The DFT code and BoltzTraP2 26.3.1", "known_error": "In our only tests with gaps over 1 eV in r²SCAN, on three oxides and TiCoSb, whose gaps reach 2.2 eV, it fell short of all 14 measured coefficients, typically by a third. Our checks add no k-points between the lines that a note describes, so a value can occasionally be off by several times what they show, above all where many bands cross near an edge, as in a supercell."}, "notes": ["Each mass is that of one parabolic band with as many electrons and the same conductivity or Seebeck coefficient.", "While one sign of carrier conducts, the coefficient depends on how the relaxation time changes with energy, and not on its length. The second set of values has scattering in proportion to the density of states, which in doped crystals missed measurements by more, nearly always falling short, and sometimes had the wrong sign.", "The highest power factor is sought among the dopings of 10¹⁷ to 10²¹ per cm³ that give the coefficient the carriers' own sign, and leave the Fermi level within 0.5 eV of the gap.", "Doping only moves the Fermi level in the static crystal's bands, which is crude at 10²¹ per cm³. Phonon drag and polarons are left out, and whether the crystal can be so doped or so heated isn't calculated."], "caution": "Some of these results are doubtful; see the notes after them.", "structure": {"cell": {"a": 5.496, "b": 16.562, "c": 5.518}, "sites": [["Bi", "8b", 0.0246, 0.1733, 0], ["W", "4a", 0, 0, 0.463], ["O", "8b", 0.0774, 0.1071, 0.3889], ["O", "8b", 0.2341, 0.2494, 0.7131], ["O", "8b", 0.2434, 0.4795, 0.1703]], "relaxed_in": "r²SCAN", "starting_structure": "a calculated one from the Materials Project"}, "values": {"net_doping_per_cm3": [1e+18, 1e+19, 1e+20, 1e+21], "seebeck_coefficient_microvolt_per_K": {"300 K": [-552, -355, -167, -36], "600 K": [-631, -433, -238, -69], "900 K": [-674, -476, -279, -96]}, "seebeck_coefficient_with_scattering_by_density_of_states_microvolt_per_K": {"300 K": [-505, -310, -139, -36], "600 K": [-604, -407, -217, -65], "900 K": [-655, -457, -262, -85]}, "seebeck_coefficient_by_axis_microvolt_per_K": {"a": {"300 K": [-549, -352, -164, -39], "600 K": [-632, -434, -240, -73], "900 K": [-677, -479, -283, -99]}, "b": {"300 K": [-479, -282, -100, -38], "600 K": [-570, -373, -185, -84], "900 K": [-650, -452, -265, -176]}, "c": {"300 K": [-556, -359, -170, -35], "600 K": [-632, -434, -238, -66], "900 K": [-673, -474, -277, -92]}}, "conductivity_over_relaxation_time_1e18_per_ohm_m_s": {"300 K": [0.025, 0.25, 2.3, 20], "600 K": [0.022, 0.22, 2.2, 20], "900 K": [0.021, 0.21, 2.1, 19]}, "conductivity_over_relaxation_time_by_axis_1e18_per_ohm_m_s": {"a": {"300 K": [0.027, 0.27, 2.5, 22], "600 K": [0.024, 0.24, 2.3, 22], "900 K": [0.023, 0.23, 2.2, 22]}, "b": {"300 K": [0.0017, 0.016, 0.1, 0.4], "600 K": [0.00086, 0.0085, 0.071, 0.42], "900 K": [0.00066, 0.0065, 0.06, 0.51]}, "c": {"300 K": [0.046, 0.46, 4.5, 38], "600 K": [0.042, 0.42, 4.2, 37], "900 K": [0.04, 0.4, 4.0, 36]}}, "fermi_level_above_the_conduction_band_bottom_eV": {"300 K": [-0.1, -0.04, 0.03, 0.23], "600 K": [-0.26, -0.14, -0.01, 0.23], "900 K": [-0.43, -0.25, -0.06, 0.22]}, "conductivity_mass_in_electron_masses": {"300 K": [1.1, 1.1, 1.2, 1.4], "600 K": [1.3, 1.3, 1.3, 1.4], "900 K": [1.3, 1.3, 1.3, 1.4]}, "seebeck_mass_in_electron_masses": {"300 K": [1.6, 1.6, 1.5, 1.2], "600 K": [1.5, 1.5, 1.4, 1.2], "900 K": [1.4, 1.4, 1.3, 1.1]}, "highest_power_factor_over_relaxation_time_1e10_W_per_m_K2_s": {"300 K": 6.6, "600 K": 14, "900 K": 22}, "doping_at_that_power_factor_per_cm3": {"300 K": 1e+20, "600 K": 3e+20, "900 K": 4e+20}, "seebeck_coefficient_at_that_power_factor_microvolt_per_K": {"300 K": -158, "600 K": -159, "900 K": -165}, "gap_of_these_bands_eV": 2.47}, "ground_state": {"method": "r²SCAN", "program": "dft", "energy_above_hull_meV_per_atom": 0, "magnetic_order": "none"}, "notes_on_the_results": {"notes": ["The bands have a gap of 2.47 eV, against a gap of 2.52 eV without spin–orbit coupling.", "Within 0.3 eV of their bottom, the conduction bands have minima at a point near k = (0.14, 1, 0) (2 valleys, with one spin). Here k is in the reciprocal axes of the conventional cell. Valleys with a barrier of under 15 meV between them count as one. Where the coupling parts the spins, a valley that is named for a point may lie beside it. Where two bands cross, the interpolation can make the crossing look like a valley.", "The sums count the calculated bands' states within 1.2 eV of the band edges, with BoltzTraP2's limit on the Fermi function's argument (fd._FD_XMAX) set to 60. For the second set, our script finds the mean squared velocity at each energy in bins of 0.005 meV, on up to eight randomly shifted k-meshes.", "BoltzTraP2 interpolated the bands from 432 k-points that symmetry leaves distinct, and misses further points near the edges by about 1 meV. The crystal's lattice planes lie up to 8.3 Å apart, so each k-point near a band edge was put on a line of 16 across the zone, at right angles to those planes. As a check, the sums were repeated with lines of half as many, and with a Fourier series that is smoother from one line to the next, each time with other random shifts. That changes the given tables of Seebeck coefficients and conductivities by 1% or less, with a coefficient's size taken as at least 86 μV/K and at most 500.", "The values without an axis are for grains of all orientations side by side. It can conduct under 5% as well along b as it does at best, so the coefficient there is of little use.", "The remaining notes are on the crystal's structure and ground state.", "Without spin–orbit coupling, a wide gap in r²SCAN of an oxide of Bi is typically within about 10% of the measured edge of absorption."]}, "run_times": {"this_property": ["r²SCAN+SOC single point with band energies, 5 runs (18 atoms, 36 k-points): from 58 s (bands at 62 k-points) to 4.7 min (bands at 117 k-points) on 16 vCPUs, summing to 16 min.", "BoltzTraP2, band interpolation and Boltzmann transport, 3 runs (18 atoms, 28 bands): from 25 s to 33 s (both of those: 432 irreducible k-points) on 4 vCPUs (AMD EPYC), summing to 85 s.", "BoltzTraP2, band interpolation and search for valleys (18 atoms, 28 bands, 189 irreducible k-points): 3 s on 4 vCPUs (Intel Xeon).", "Together these used 4.4 vCPU-hours."]}}